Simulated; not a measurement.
{"material": "amorphous Zn₇₃Ga₁₄In₇Sn₆ oxide", "family": "amorphous oxide semiconductors", "design": {"base": "Zn", "second": "Sn", "second_percent": 6, "third": "Ga", "third_percent": 14, "fourth": "In", "fourth_percent": 7}, "nominal_atomic_percent": {"Ga": 6.47, "In": 3.23, "O": 53.81, "Sn": 2.77, "Zn": 33.72}, "method": "One cell of this glass, which learned potentials quenched from the melt and DFT then relaxed. One cell's values scatter about the glass's. Springs kept the hot anions from pairing. So fast a quench leaves more disorder than a real glass has, and the composition may really crystallise or unmix. VASP then calculated the cells in r²SCAN+rVV10 at one k-point, without spin. A cell counts as relaxed if no force is over 0.15 eV/Å. A learned potential proposes how the ions follow a strain or a field, and directions in which it slides are pinned. That can leave one cell's modulus a fifth too high. The moduli are Voigt's averages, an upper bound. Neighbours are counted within 1.32 times the cation's usual distance to its three nearest anions, and their means are over the cations. The mean bond length averages each kind of bond's median. The formation energy is from the elements' crystals and molecules, whose runs had their own cutoff and k-meshes, with no correction. The electrons' responses are plain r²SCAN's. The spectrum is of independent electrons on a finer mesh, with the empty bands raised by HSE06's shift. Tauc's line is fitted where α is 30,000 to 200,000 per cm, and no gap is given where it ends well below the cells' lowest transitions. The index is at 633 nm, from ε∞ in a finite field, with that spectrum's dispersion.", "check_against_measurements": {"summary": "Against measurements on dense films and bulk glasses of oxides and oxynitrides, this method's mean error, and its root-mean-square error in a change, were: density 1% low and 5% (45 cases); Young's modulus 18% low and 21% (29 cases); index 1% high and 3% (34 cases); dielectric constant κ 3% low and 37% (76 cases); Tauc gap 13% low and 23% (31 cases, and 1 with no value). Over amorphous materials of all sorts, they were 1% high and 2% for 50 bond lengths, and 1% high and 13% for 53 coordination numbers. No formation energy or thermal conductivity was compared.", "properties": {"density": {"bar": "met", "least_change_taken_as_resolved": "12%"}, "Young's modulus": {"bar": "missed, with an error in a change of 21% (23% among films), against a bar of 11% and 64% for predicting no change", "least_change_taken_as_resolved": "26%"}, "refractive index": {"bar": "missed, with an error in a change of 4.1% among films, against a bar of 3.5% and 19% for predicting no change", "least_change_taken_as_resolved": "7%"}, "dielectric constant κ": {"bar": "missed, with an error in a change of 37% (45% among films), against a bar of 15% and 90% for predicting no change", "least_change_taken_as_resolved": "57%"}, "mean bond length": {"bar": "missed, with an error in a change of 2.7% among films, against a bar of 2% and 22% for predicting no change", "least_change_taken_as_resolved": "4%"}, "mean coordination number": {"bar": "missed, with an error in a change of 13% (15% among films), against a bar of 10% and 69% for predicting no change", "least_change_taken_as_resolved": "17%"}}}, "atoms_in_the_cell": {"Ga": 6, "In": 4, "O": 56, "Sn": 3, "Zn": 35}, "density_g_per_cm3": 5.74, "youngs_modulus_gpa": 95.749, "mean_coordination": 4.396, "mean_bond_length_angstrom": 1.989, "formation_energy_ev_per_atom": -1.663, "bulk_modulus_gpa": 103.625, "shear_modulus_gpa": 35.568, "failures": [], "structure_from_the_learned_potential": {"cubic_cell_side_angstrom": 10.878, "positions_angstrom": {"Ga": [[3.484, 5.602, 7.305], [4.23, 4.584, 10.173], [10.79, 2.511, 9.305], [3.183, 1.983, 9.77], [1.094, 1.167, 1.009], [9.178, 3.02, 1.245]], "In": [[7.657, 8.45, 0.562], [10.59, 8.92, 3.908], [1.431, 7.508, 6.429], [3.467, 2.093, 6.689]], "O": [[7.598, 3.263, 7.874], [1.485, 10.529, 10.846], [6.491, 7.781, 9.777], [4.368, 0.544, 10.359], [4.869, 4.757, 6.37], [5.154, 1.33, 2.533], [1.394, 2.327, 10.418], [10.865, 3.691, 7.94], [7.301, 5.951, 4.072], [2.567, 1.037, 8.234], [7.393, 2.614, 1.23], [4.667, 4.28, 3.308], [3.713, 7.41, 6.888], [6.798, 10.085, 1.505], [10.572, 2.761, 4.788], [10.336, 0.792, 8.83], [1.565, 7.379, 1.714], [3.653, 9.594, 2.26], [3.361, 8.355, 10.179], [10.283, 1.622, 1.529], [8.623, 9.224, 8.306], [8.164, 0.368, 6.102], [9.413, 5.136, 5.805], [5.978, 7.456, 1.733], [8.501, 6.467, 0.599], [1.911, 5.505, 6.276], [6.861, 7.233, 6.525], [9.547, 4.421, 2.416], [5.685, 9.345, 4.621], [2.421, 3.147, 5.325], [1.647, 8.547, 4.639], [10.012, 6.895, 3.336], [1.769, 9.314, 7.554], [6.078, 4.582, 9.77], [10.209, 7.722, 6.593], [9.223, 9.741, 0.168], [8.329, 0.649, 3.42], [9.392, 3.446, 10.304], [1.643, 4.59, 3.212], [8.646, 8.729, 4.669], [7.083, 0.974, 9.805], [0.034, 9.965, 2.238], [3.346, 0.34, 5.253], [5.25, 9.674, 7.784], [2.251, 1.622, 2.413], [3.05, 5.691, 9.118], [3.877, 5.948, 0.63], [3.977, 3.293, 8.53], [8.961, 6.02, 8.775], [5.443, 1.41, 6.914], [3.886, 3.105, 0.268], [0.448, 7.743, 9.926], [7.286, 3.057, 4.698], [10.79, 10.528, 5.433], [0.718, 5.274, 0.353], [3.98, 6.8, 4.044]], "Sn": [[8.541, 6.894, 5.462], [0.388, 5.734, 2.306], [2.081, 6.751, 10.65]], "Zn": [[0.218, 9.064, 0.527], [3.574, 8.821, 8.26], [7.419, 10.216, 4.547], [5.781, 3.868, 7.835], [8.202, 6.075, 2.426], [8.719, 10.839, 9.472], [9.935, 5.447, 10.331], [1.295, 2.689, 3.705], [4.866, 6.01, 2.451], [6.891, 1.989, 3.091], [7.287, 2.004, 6.422], [5.025, 10.512, 6.015], [9.101, 4.451, 7.599], [2.788, 8.072, 3.138], [4.962, 7.516, 0.026], [9.036, 3.913, 4.347], [7.393, 2.912, 9.933], [9.898, 7.745, 8.579], [1.774, 10.317, 5.797], [4.026, 2.897, 2.13], [7.317, 6.013, 9.796], [6.024, 4.551, 4.715], [3.097, 4.953, 4.49], [9.622, 1.111, 4.858], [6.022, 0.835, 0.721], [6.823, 8.516, 7.969], [1.149, 10.703, 8.832], [3.586, 0.387, 3.309], [5.549, 9.176, 2.668], [5.186, 7.509, 5.462], [0.732, 3.85, 6.205], [9.157, 10.854, 1.825], [5.561, 0.469, 8.726], [9.45, 9.848, 6.681], [3.334, 10.031, 0.388]]}}, "structure_relaxed_by_dft": {"cubic_cell_side_angstrom": 10.852, "positions_angstrom": {"Ga": [[3.466, 5.573, 7.289], [4.223, 4.564, 10.156], [10.768, 2.511, 9.287], [3.16, 1.972, 9.757], [1.065, 1.123, 1.035], [9.13, 3.023, 1.243]], "In": [[7.651, 8.435, 0.531], [10.579, 8.916, 3.897], [1.429, 7.499, 6.417], [3.463, 2.099, 6.668]], "O": [[7.596, 3.265, 7.854], [1.478, 10.488, 10.809], [6.471, 7.768, 9.746], [4.359, 0.54, 10.335], [4.854, 4.731, 6.352], [5.135, 1.309, 2.541], [1.382, 2.315, 10.423], [0.012, 3.707, 7.931], [7.294, 5.92, 4.059], [2.544, 1.045, 8.202], [7.336, 2.634, 1.239], [4.664, 4.249, 3.304], [3.712, 7.385, 6.881], [6.79, 10.056, 1.486], [10.539, 2.759, 4.778], [10.304, 0.792, 8.784], [1.544, 7.37, 1.7], [3.656, 9.547, 2.248], [3.354, 8.321, 10.16], [10.224, 1.614, 1.521], [8.598, 9.21, 8.302], [8.146, 0.349, 6.103], [9.421, 5.14, 5.778], [6.004, 7.413, 1.737], [8.509, 6.466, 0.582], [1.889, 5.5, 6.256], [6.856, 7.199, 6.499], [9.514, 4.426, 2.409], [5.66, 9.316, 4.612], [2.419, 3.147, 5.305], [1.654, 8.533, 4.632], [9.998, 6.888, 3.338], [1.763, 9.285, 7.542], [6.068, 4.574, 9.744], [10.18, 7.738, 6.561], [9.221, 9.719, 0.167], [8.289, 0.653, 3.414], [9.361, 3.443, 10.275], [1.63, 4.584, 3.214], [8.612, 8.709, 4.596], [7.067, 0.986, 9.789], [0.058, 9.983, 2.234], [3.344, 0.354, 5.244], [5.242, 9.654, 7.765], [2.243, 1.599, 2.421], [3.019, 5.659, 9.101], [3.868, 5.926, 0.642], [3.964, 3.29, 8.505], [8.947, 6.016, 8.742], [5.437, 1.42, 6.898], [3.887, 3.081, 0.279], [0.449, 7.709, 9.896], [7.275, 3.052, 4.708], [10.769, 10.518, 5.416], [0.729, 5.237, 0.353], [3.983, 6.768, 4.031]], "Sn": [[8.536, 6.89, 5.424], [0.377, 5.72, 2.295], [2.076, 6.721, 10.625]], "Zn": [[0.224, 9.027, 0.537], [3.573, 8.799, 8.25], [7.392, 10.194, 4.551], [5.776, 3.842, 7.811], [8.157, 6.079, 2.401], [8.694, 10.829, 9.457], [9.932, 5.44, 10.289], [1.287, 2.674, 3.7], [4.874, 5.97, 2.438], [6.848, 2.0, 3.112], [7.292, 1.992, 6.422], [5.015, 10.491, 6.004], [9.093, 4.453, 7.565], [2.783, 8.036, 3.13], [4.955, 7.493, 0.041], [9.013, 3.922, 4.325], [7.368, 2.921, 9.909], [9.881, 7.741, 8.556], [1.774, 10.314, 5.794], [3.98, 2.872, 2.144], [7.306, 6.001, 9.752], [6.009, 4.543, 4.716], [3.09, 4.948, 4.479], [9.59, 1.112, 4.836], [6.009, 0.853, 0.731], [6.809, 8.491, 7.933], [1.14, 10.665, 8.806], [3.578, 0.356, 3.307], [5.551, 9.14, 2.662], [5.174, 7.485, 5.455], [0.716, 3.855, 6.172], [9.107, 10.823, 1.82], [5.547, 0.474, 8.709], [9.461, 9.849, 6.7], [3.329, 10.0, 0.383]]}}, "run_times": ["melt and quench on the learned potential PET-MAD-S 1.6 (with VASP's single points, to correct its pressure), 6 runs (99 to 104 atoms): 2,505 to 4,901 s each on 16 vCPUs (AMD EPYC, Intel Xeon).", "r²SCAN+rVV10 relaxation in VASP, 6 runs (99 to 104 atoms): 835 to 2,066 s each on 16 vCPUs (AMD EPYC, Intel Xeon).", "r²SCAN response to a field in VASP, 4 runs (99 to 102 atoms): 2,186 to 3,688 s each on 16 vCPUs (AMD EPYC, Intel Xeon).", "r²SCAN+rVV10 force constants in VASP, 4 runs (99 to 102 atoms): 1,523 to 5,785 s each on 16 vCPUs (AMD EPYC, Intel Xeon).", "r²SCAN+rVV10 elastic constants in VASP, 6 runs (99 to 104 atoms): 2,252 to 5,359 s each on 16 vCPUs (AMD EPYC).", "HSE06 levels in VASP, 4 runs (99 to 102 atoms): 362 to 497 s each on 16 vCPUs (AMD EPYC, Intel Xeon).", "r²SCAN optical spectrum in VASP, 4 runs (99 to 102 atoms): 1,782 to 2,990 s each on 16 vCPUs (AMD EPYC).", "r²SCAN response to a field in VASP (again, by damped steps, as the Born charges had missed their sum rule) (102 atoms): 3,782 s on 16 vCPUs (Intel Xeon)."]}